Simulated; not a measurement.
{"formula": "Hf2ZrNi4Bi4", "space_group": "I-42m", "property": "lattice thermal conductivity", "of": {"temperature_K": 600}, "method": {"name": "the phonons' Boltzmann equation with three-phonon, four-phonon and isotope scattering, and wave-like tunnelling between branches, on forces from r²SCAN", "program": "The DFT code, phono3py 4.13 and FourPhonon 1.3, with our own scripts for the force constants", "known_error": "In our test of r²SCAN near 300 K on 44 crystals that are bonded in three dimensions, it lay typically 13% above single crystals' measured values and 50% above polycrystals', and one in ten was off by a factor of 2."}, "notes": ["Hf and Zr are ordered here on sites with like surroundings, over which a real sample may mix them at random. The conductivity is the ordered model's. Scattering by disorder is left out, so the disordered alloy's may be several times lower, above all where it mixes unlike masses.", "The conductivity is a mean over directions, for the perfect lattice as it is at 0 K, whether or not that survives to this temperature.", "The force constants were fitted to the forces in 126 randomly displaced supercells, with Born charges found by perturbation theory with r²SCAN.", "The strongest bonds set the cubic forces' share, which says little of a loosely held atom.", "The carriers' medians are weighted by the heat that each mode carries, and that of the free path needn't be the product of the other two. These medians follow whichever modes still carry the heat, so more scattering can raise them.", "Branches are counted from the lowest at each wavevector.", "The phonons' mesh has 810 wavevectors, and a listed mode's share of the heat is that of all its equivalent wavevectors together. The modes nearest Γ also stand for the longer waves that the mesh misses, so their shares, and those of the lowest frequencies, depend on the mesh.", "Tunnelling between branches is in the conductivity, and is left out of the shares of the heat and of the medians.", "An element's sites are numbered in the order in which the structure lists them.", "Wavevectors q are in the reciprocal axes of the conventional cell.", "The vibrations are calculated without spin–orbit coupling, which can shift them with such heavy atoms."], "caution": "The crystal's structure or ground state is in some doubt; see the notes after the results.", "values": {"conductivity_W_per_m_K": 3.5, "conductivity_by_axis_W_per_m_K": {"a": 3.5, "b": 3.5, "c": 3.4}, "isotopically_pure_conductivity_W_per_m_K": 3.5, "conductivity_in_100_nm_grains_W_per_m_K": 2.3, "conductivity_by_axis_within_one_100_nm_grain_W_per_m_K": {"a": 2.4, "b": 2.4, "c": 2.2}, "frequency_below_which_heat_is_carried_in_100_nm_grains_cm-1": {"50%": 50, "90%": 112}, "percent_of_heat_by_the_lowest_three_branches_in_100_nm_grains": 67, "lattice_thermal_diffusivity_mm2_per_s": 1.8, "isochoric_heat_capacity_MJ_per_m3_K": 1.93, "heat_carriers": {"median_free_path_nm": 46, "median_speed_km_per_s": 2.1, "median_lifetime_ps": 21, "percent_of_heat_capacity_that_carries_half_the_heat": 0.97}, "frequency_below_which_heat_is_carried_cm-1": {"50%": 40, "90%": 103}, "percent_of_heat_by_frequency_cm-1": {"0 to 20": 11, "20 to 40": 36, "40 to 60": 27, "60 to 80": 7, "80 to 100": 7, "100 to 120": 6, "120 to 140": 3, "over 140": 2}, "percent_of_heat_by_branch": {"1": 24, "2": 25, "3": 28, "4": 2, "5": 1, "6": 1, "7 to 33": 18}, "modes_that_carry_the_most_heat": [{"branch": 3, "at": "q = (1/9, 0, 1/5)", "equivalent_wavevectors": 8, "frequency_cm-1": 33, "speed_km_per_s": 3.9, "lifetime_ps": 39, "percent_of_heat": 4.8}, {"branch": 3, "at": "q = (1/9, 1/9, 1/5)", "equivalent_wavevectors": 8, "frequency_cm-1": 40, "speed_km_per_s": 3.8, "lifetime_ps": 35, "percent_of_heat": 3.7}, {"branch": 3, "at": "q = (1/9, 0, 0)", "equivalent_wavevectors": 4, "frequency_cm-1": 25, "speed_km_per_s": 4.1, "lifetime_ps": 43, "percent_of_heat": 3.6}, {"branch": 3, "at": "q = (0, 0, 1/5)", "equivalent_wavevectors": 2, "frequency_cm-1": 23, "speed_km_per_s": 4.1, "lifetime_ps": 75, "percent_of_heat": 2.7}, {"branch": 2, "at": "q = (1/9, 0, 1/5)", "equivalent_wavevectors": 8, "frequency_cm-1": 19, "speed_km_per_s": 2.4, "lifetime_ps": 58, "percent_of_heat": 2.7}, {"branch": 1, "at": "q = (1/9, 0, 1/5)", "equivalent_wavevectors": 8, "frequency_cm-1": 18, "speed_km_per_s": 2.2, "lifetime_ps": 57, "percent_of_heat": 2.4}, {"branch": 3, "at": "q = (1/9, 1/9, 0)", "equivalent_wavevectors": 4, "frequency_cm-1": 35, "speed_km_per_s": 3.9, "lifetime_ps": 32, "percent_of_heat": 2.1}, {"branch": 1, "at": "q = (1/9, 1/9, 1/5)", "equivalent_wavevectors": 8, "frequency_cm-1": 23, "speed_km_per_s": 2.2, "lifetime_ps": 42, "percent_of_heat": 1.6}], "heat_capacity_weighted_anharmonic_linewidth_percent_of_frequency": 1.5, "cubic_forces_at_classical_thermal_displacements_percent_of_harmonic": 20, "four_phonon_percent_of_heat_carrying_phonons_scattering": 6, "tunnelling_percent_of_conductivity": 4}, "structure": {"cell": {"a": 6.191, "c": 12.17}, "sites": [["Hf", "4d", 0, 0.5, 0.25], ["Zr", "2a", 0, 0, 0], ["Ni", "8i", 0.2347, 0.2347, 0.1311], ["Bi", "4c", 0, 0.5, 0], ["Bi", "4e", 0, 0, 0.2686]], "relaxed_in": "r²SCAN", "starting_structure": "a calculated one from the Open Quantum Materials Database"}, "ground_state": {"method": "r²SCAN", "program": "dft", "energy_above_hull_meV_per_atom": 0, "magnetic_order": "none"}, "notes_on_the_results": {"notes": ["The conductivity would be 7% higher without four-phonon scattering, and unchanged in the relaxation-time approximation.", "Our own correction for the longest sound waves, which phono3py's mesh samples poorly, gives 11% of the conductivity.", "The grains' walls are taken to scatter every phonon. The conductivity in grains includes 0.15 W/(m K) of tunnelling, which was calculated again with the walls' scattering added to the modes' widths. The values by axis within one grain include tunnelling.", "Tunnelling isn't calculated again for the mean values without four-phonon scattering and with one isotope of each element, but is held at 0.14 W/(m K).", "By the fitted force constants, the lowest optical mode at Γ is 73 cm⁻¹, moving the atoms mostly perpendicular to c, with 86% of its kinetic energy on Bi (77% on Bi1) and 10% on Hf; and the lowest mode of the waves that double the cell, at the zone-boundary point q = (0, 0, 1), is 48 cm⁻¹, moving the atoms mostly perpendicular to c, with 56% of its kinetic energy on Bi (36% on Bi2 and 20% on Bi1), 32% on Hf and 12% on Ni. A mode can be low because its atoms are heavy, so these shares needn't show which atom is held most loosely.", "A separate calculation of its harmonic spectrum, by frozen waves, found no imaginary mode at its own wavevectors.", "The remaining notes are on the crystal's structure and ground state.", "Spin–orbit coupling narrows the gap in r²SCAN little, if at all. In our tests on such compounds of Pb, Bi or Po, that gap was typically 20 to 30% narrower than HSE06's, which may itself be too wide."]}, "run_times": {"this_property": ["Drawing of randomly displaced supercells: 1 s on 4 vCPUs (AMD EPYC).", "r²SCAN single point, 102 runs: from 9 s (44 atoms, 9 k-points) to 91 s (55 atoms, 16 k-points) on 16 vCPUs, summing to 39 min.", "r²SCAN single point, 28 runs (33 atoms): from 31 s (9 k-points) to 78 s (12 k-points) on 4 vCPUs (Intel Xeon), summing to 27 min.", "r²SCAN DFPT permittivity and Born charges with their ground state (11 atoms, 5×5×5 k-mesh, further k-points of its own for the field's response): 48 s on 16 vCPUs (Intel Xeon).", "phono3py and FourPhonon, phonon Boltzmann transport with three-phonon scattering and randomly sampled four-phonon processes, after a fit of force constants to given forces (11 atoms, 810 three-phonon q-points): 3.6 min on 16 vCPUs (Intel Xeon).", "Together these used 13 vCPU-hours."]}}